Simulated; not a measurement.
{"reaction": "[VO(OH)₃] + C₂H₅NO₂ ⇌ [VO₂(C₂H₄NO₂)(H₂O)] + H₂O", "what": "Exchange of hydroxide, oxide or water for C₂H₅NO₂, to give V(V) with 1 × glycinate, at a net charge of 0", "ligand": {"name": "glycinate", "as_a_neutral_molecule": "C₂H₅NO₂", "SMILES_without_its_movable_protons,_and_with_its_donors_numbered": "[NH2:1]CC([O-:2])=[O:3]"}, "about": "An equilibrium in water at 25 °C and infinite dilution, of the sort that decides what wet etches, cleans and polishes dissolve and keep in solution. A complex here has one central atom, and is given in its lowest form found, with whatever number of bound waters that has. Ions and ligands are crossed to fill series, so many of these species would really precipitate, polymerise or react further, or form too slowly to be seen, and none of that is considered.", "series": ["Exchange of hydroxide, oxide or water for C₂H₅NO₂, to give M(V) with 1 × glycinate, at a net charge of 0", "Exchange of hydroxide, oxide or water for L, with a charge of 0, to give V(V) with 1 × L, at a net charge of 0", "Exchange of hydroxide, oxide or water for C₂H₅NO₂, to give V(V) with n × glycinate, at a net charge of 0", "Exchange of hydroxide, oxide or water for C₂H₅NO₂, to give V(V) with 1 × glycinate, at a net charge of q"], "method": {"solvent": "There are two models of the water, both inside a continuum. The fuller one gives each solute 12 explicit outer waters, beyond any that are bound to its centre. The other has no outer waters. The continuum has no hydrogen bonds, and hydrates small or highly charged ions too weakly, so without outer waters a reaction that neutralises charge is often too favourable by many powers of ten.", "structures": "The learned potential OrbMol-v2, with a cheap continuum and corrections from DFT, searched the number of bound waters, the donors, the protons' places, the shape and the conformation. The lowest forms were then relaxed in B3LYP-D4 by PySCF, in C-PCM water with SMD's radii, with def2-SVP on H to F, def2-TZVP on heavier atoms (less the main groups' f functions), and diffuse functions on N, chalcogens and halogens. They were ranked by their free energy in ωB97M-V, the main method, less 8 kJ/mol for each bound water, which is our estimate of its gain from outer waters. The lowest was given outer waters, as were any close second and any likely form with one or two more bound waters, which may last only among outer ones. The lowest of those was then taken, by that method and the potential's vibrations, or by DFT's own where those were in doubt. It's used in every method. The model with no outer waters uses the form from which that cluster was begun, which needn't be its own lowest. Except under its clusters, a species is described below as it is with no outer waters.", "outer_waters": "The learned potential searched about 250 arrangements of the outer waters on that form, and B3LYP-D4 relaxed the whole of the likeliest cluster in which the solute keeps its protons and ligands. Its vibrations are from one-sided differences of DFT's forces, less the potential's estimate of their anharmonic error. A solute X has the chemical potential of X(H₂O)₁₂, less that of (H₂O)₁₂ at a twelfth of the liquid's concentration. One minimum so stands for the liquid's many arrangements. Bound waters may come off as it relaxes, which leaves more than 12 outer ones, and those further ones are subtracted at water's own chemical potential. The solute's conformation isn't searched again among the waters, so it may keep an inner hydrogen bond that they would really open. A free ligand, or an ion with only water's ligands, usually has the mean of two or three independent searches. Any CCSD(T) value with outer waters is ωB97M-V's, plus what CCSD(T) changes in the reaction without them, in which each proton is for this counted as H₃O⁺ less H₂O. There is none if a species has another form among the waters.", "free_energies": "All methods share the terms for nuclear motion: a rigid rotor with B3LYP-D4's unscaled harmonic vibrations, from differences of its forces, with Grimme's free-rotor entropy for modes under about 100 cm⁻¹. Small imaginary wavenumbers, which waters' nearly free turns often give, count as real. The terms include the spin's multiplicity and the symmetry number, which for a complex and its clusters is that of its donors on the nearest ideal polyhedron, halved if it's chiral and its ligand isn't. A linear complex has the whole molecule's, if that is larger. Other forms, conformers and orbital degeneracy aren't counted. Solutes are at 1 mol/L, and water is the pure liquid.", "stand_ins": "So it searched again, with a closed-shell element standing in for the centre, for the outer waters of [VO(OH)₃], and for the outer waters of [VO₂(C₂H₄NO₂)(H₂O)]. DFT relaxed both results with the real element, and the second was taken if it was clearly lower or a new form.", "energies": "Final energies are single points by PySCF, in the def2-TZVPD basis with density fitting, in SMD's continuum of water at 25 °C, with SMD18's radii for Br and I and at least 2 Å for each metal. Elements past Kr have def2's scalar-relativistic core potentials, and there is no other relativity, no spin–orbit coupling and no counterpoise correction. The second continuum is C-PCM, with 1.2 times the van der Waals radii (1.32 Å for H, and at least 2.4 Å for metals) and no surface tensions. The values in a vacuum are on the same structures. There most ions with two or more negative charges don't bind their last electrons, which only the basis holds in. CCSD(T) is a composite estimate of its basis limit in a vacuum, with ωB97M-V's solvation energy added: Hartree–Fock in quadruple zeta, MP2's correlation extrapolated from triple and quadruple zeta (both by PySCF), and Psi4's DLPNO-CCSD(T) less its local MP2 in triple zeta, with its normal cut-offs, but for a tight one on pairs and looser ones on triples. The bases are jun-cc-pV(n+d)Z for H, B to F and Al to Cl, cc-pwCVnZ for the d block, and aug-cc-pwCVnZ less its highest diffuse shell for the heavier p block, with core potentials from Cu on. The d block's outer cores and the heavier p block's d shells are correlated, and other cores are frozen. On 14 small reactions of ours, the local approximation was 0.014 eV (0.6% of their mean size) from canonical CCSD(T) on average, and at most 0.04 eV (3%), and bound every complex a little too weakly. The local approximation can err more for a metal's oxo ions than for other species. On seven such reactions it was within 0.04 eV of canonical CCSD(T) for four, and off by 1.0, 2.2 and 2.3 powers of ten for the rest, the last being for HMnO₄'s pKa with no outer waters, which it puts at −2.0 against the canonical −4.3 (about 50% off).", "water": "With outer waters, a water molecule's chemical potential is the step from (H₂O)₁₂ to (H₂O)₁₃, by the means of about 16 searches of each. Without them, it's that of one molecule in the continuum, at 55.34 mol/L.", "properties": "Charges, spins and Wiberg's bond orders are of ωB97M-V's orbitals in SMD, in intrinsic atomic orbitals that are built on the free atoms' Hartree–Fock orbitals. The frontier levels are that calculation's too, where the lowest empty one is often a diffuse state, and the dipole is about the centre of mass.", "tests": "Of 464 species that were searched again with twice the starts, 13 came out over 14 kJ/mol lower with outer waters, which is 2.5 powers of ten in a constant, and 13 as much higher. The largest fall was 25 kJ/mol. Of 925 searches of outer waters on ions that had several, 1 ended over 25 kJ/mol above their middle one, or the lower of two. Such a stray is left out, but wouldn't be noticed in a complex with a ligand, which nearly always has only one. In 189 reactions with no outer waters, ωB97M-V/def2-QZVPPD was 2.9 kJ/mol from the main method on average (4.2% of their free energies' mean size). In 189 reactions with no outer waters, ωB97M-V by Psi4 was 0.9 kJ/mol from the main method on average (1.3% of their free energies' mean size).", "runs": "The runs below include those on rival forms, whose warnings needn't apply to the forms that are used."}, "doubts": ["Some of these results are doubtful; see the notes after them."], "results": [{"model": "with 12 outer waters", "equation": "[VO(OH)₃] + C₂H₅NO₂ ⇌ [VO₂(C₂H₄NO₂)(H₂O)] + H₂O", "known_error": "We found too few measured constants of this sort to check it. As a rough guide, this is the check of our binding constants. Against 553 binding constants that were measured, or follow from measured constants, ωB97M-V's values with 12 outer waters were 2.5 powers of ten off on average (50% of their mean size), with a mean error of +1.8.", "scatter": "Independent searches of one solute's outer waters scatter by about 6 kJ/mol, which here is a standard deviation of about 1.4 in the value.", "log₁₀ K of exchange": {"ωB97M-V": 1.9, "PBE0-D3(BJ)": -0.7, "r²SCAN-D4": -1.5}}, {"model": "with no outer waters", "equation": "[VO(OH)₃] + C₂H₅NO₂ ⇌ [VO₂(C₂H₄NO₂)(H₂O)] + H₂O", "known_error": "We found too few measured constants of this sort to check it. As a rough guide, this is the check of our binding constants. Against 553 binding constants that were measured, or follow from measured constants, ωB97M-V's values with no outer waters were 9.3 powers of ten off on average (185% of their mean size), with a mean error of +9.3.", "log₁₀ K of exchange": {"ωB97M-V": 1.0, "PBE0-D3(BJ)": 0.0, "r²SCAN-D4": -0.8, "LC-ωPBE-D3(BJ)": 1.3}, "in_another_continuum": {"ωB97M-V in C-PCM": 2.1}}], "free_energy's_parts_kJ_per_mol": {"ωB97M-V energy in a vacuum": -114.2, "ωB97M-V SMD solvation": 85.9, "B3LYP-D4 nuclear motion, with spin and symmetry": 22.5, "total with no outer waters": -5.9, "ωB97M-V change to the model with outer waters": -5.2, "total with 12 outer waters": -11.1}, "species": [{"species": "[VO(OH)₃]", "spin": "singlet", "coordination_number": 4, "shape": "tetrahedral", "bonds_to_the_centre": [{"donor": "O", "B3LYP-D4_lengths_Å": [1.574], "ωB97M-V_bond_orders": [2.01]}, {"donor": "OH", "B3LYP-D4_lengths_Å": [1.775, 1.775, 1.775], "ωB97M-V_bond_orders": [0.94, 0.94, 0.94]}], "ωB97M-V_charges_e": {"V": 1.52, "OH, on average": -0.34, "O": -0.51}, "most_positive_proton": {"on": "O", "ωB97M-V_charge_e": 0.428, "B3LYP-D4_bond_length_Å": 0.973}, "ωB97M-V_levels_eV": {"highest filled": -11.411, "lowest empty": -0.117}, "ωB97M-V_dipole_D": 2.32, "ωB97M-V_SMD_solvation_energy_kJ_per_mol": -60.7, "CCSD_T1_diagnostic": 0.0321, "B3LYP-D4_zero_point_energy_kJ_per_mol": 111.6, "symmetry_number": 3, "searched": {"relaxations by the learned potential": 264, "constitutions ranked by DFT": 13, "forms that DFT began to relax": 6}, "other_forms": [{"form": "[VO(OH)₃(H₂O)]", "spin": "singlet", "shape": "trigonal bipyramidal", "donors": {"OH": 3, "O": 1, "H₂O": 1}, "free_energy_above_it_with_no_outer_waters_kJ_per_mol": {"ωB97M-V": 16.4, "PBE0-D3(BJ)": 20.6, "r²SCAN-D4": 14.8, "LC-ωPBE-D3(BJ)": 21.4}}], "its_clusters_with_outer_waters": [{"hydrogen_bonds_given_to_the_outer_waters": 3, "hydrogen_bonds_taken_from_them": 4, "ωB97M-V_charge_on_them_e": 0.18, "B3LYP-D4_bonds_to_the_centre_Å": {"O": [1.592], "OH": [1.748, 1.755, 1.789]}, "ωB97M-V_chemical_potential_less_that_with_no_outer_waters_kJ_per_mol": 8.9}, {"hydrogen_bonds_given_to_the_outer_waters": 3, "hydrogen_bonds_taken_from_them": 4, "ωB97M-V_charge_on_them_e": 0.18, "B3LYP-D4_bonds_to_the_centre_Å": {"O": [1.594], "OH": [1.754, 1.756, 1.773]}, "ωB97M-V_chemical_potential_less_that_with_no_outer_waters_kJ_per_mol": 7.7}]}, {"species": "C₂H₅NO₂", "spin": "singlet", "the_ligands'_movable_protons_are_on": {"amine N": 1}, "most_positive_proton": {"on": "N", "ωB97M-V_charge_e": 0.39, "B3LYP-D4_bond_length_Å": 1.029}, "ωB97M-V_most_negative_donor's_charge_e": -0.76, "ωB97M-V_levels_eV": {"highest filled": -9.966, "lowest empty": 1.012}, "ωB97M-V_dipole_D": 15.44, "ωB97M-V_SMD_solvation_energy_kJ_per_mol": -195.6, "CCSD_T1_diagnostic": 0.016, "B3LYP-D4_zero_point_energy_kJ_per_mol": 213.5, "symmetry_number": 1, "searched": {"relaxations by the learned potential": 264, "constitutions ranked by DFT": 4, "forms that DFT began to relax": 11}, "its_clusters_with_outer_waters": [{"hydrogen_bonds_given_to_the_outer_waters": 3, "hydrogen_bonds_taken_from_them": 3, "ωB97M-V_charge_on_them_e": -0.06, "ωB97M-V_chemical_potential_less_that_with_no_outer_waters_kJ_per_mol": -8.4}, {"hydrogen_bonds_given_to_the_outer_waters": 2, "hydrogen_bonds_taken_from_them": 3, "ωB97M-V_charge_on_them_e": -0.11, "ωB97M-V_chemical_potential_less_that_with_no_outer_waters_kJ_per_mol": -5.4}, {"hydrogen_bonds_given_to_the_outer_waters": 3, "hydrogen_bonds_taken_from_them": 5, "ωB97M-V_charge_on_them_e": -0.12, "ωB97M-V_chemical_potential_less_that_with_no_outer_waters_kJ_per_mol": -6.4}]}, {"species": "[VO₂(C₂H₄NO₂)(H₂O)]", "spin": "singlet", "coordination_number": 5, "shape": "distorted trigonal bipyramidal", "opposite_each_other": ["H₂O and amine N of C₂H₄NO₂"], "bonds_to_the_centre": [{"donor": "carboxyl O of C₂H₄NO₂", "B3LYP-D4_lengths_Å": [1.969], "ωB97M-V_bond_orders": [0.43]}, {"donor": "amine N of C₂H₄NO₂", "B3LYP-D4_lengths_Å": [2.122], "ωB97M-V_bond_orders": [0.43]}, {"donor": "O", "B3LYP-D4_lengths_Å": [1.611, 1.612], "ωB97M-V_bond_orders": [1.85, 1.85]}, {"donor": "H₂O", "B3LYP-D4_lengths_Å": [2.078], "ωB97M-V_bond_orders": [0.31]}], "ωB97M-V_charges_e": {"V": 1.4, "C₂H₄NO₂": -0.37, "O, on average": -0.62, "H₂O": 0.21}, "most_positive_proton": {"on": "O", "ωB97M-V_charge_e": 0.45, "B3LYP-D4_bond_length_Å": 0.973}, "ωB97M-V_levels_eV": {"highest filled": -10.543, "lowest empty": -0.144}, "ωB97M-V_dipole_D": 3.2, "ωB97M-V_SMD_solvation_energy_kJ_per_mol": -139.6, "CCSD_T1_diagnostic": 0.0281, "B3LYP-D4_zero_point_energy_kJ_per_mol": 270.2, "symmetry_number": 1, "searched": {"relaxations by the learned potential": 176, "constitutions ranked by DFT": 32, "forms that DFT began to relax": 9}, "other_forms": [{"form": "[VO₂(C₂H₅NO₂)(OH)]", "spin": "singlet", "shape": "tetrahedral", "donors": {"carboxyl O of C₂H₅NO₂": 1, "O": 2, "OH": 1}, "the_ligands'_movable_protons_are_on": {"amine N": 1}, "free_energy_above_it_with_no_outer_waters_kJ_per_mol": {"ωB97M-V": -2.2, "PBE0-D3(BJ)": -5.9, "r²SCAN-D4": -9.7, "LC-ωPBE-D3(BJ)": -0.9}}, {"form": "[VO₂(C₂H₄NO₂)(H₂O)₂]", "spin": "singlet", "shape": "octahedral", "donors": {"amine N of C₂H₄NO₂": 1, "carboxyl O of C₂H₄NO₂": 1, "O": 2, "H₂O": 2}, "free_energy_above_it_with_no_outer_waters_kJ_per_mol": {"ωB97M-V": 13.9, "PBE0-D3(BJ)": 18.8, "r²SCAN-D4": 11.6, "LC-ωPBE-D3(BJ)": 18.0}}], "B3LYP-D4_harmonic_wavenumbers_cm⁻¹": "53 91 118 136 194 224 235 246 272 331 392 430 470 509 522 600 659 713 732 927 954 972 1011 1064 1116 1160 1306 1314 1370 1423 1577 1584 1697 3084 3148 3480 3548 3723 3797", "B3LYP-D4_atoms_Å": "V 0.000 0.000 0.000; N 0.942 -0.431 -1.852; C -0.038 -0.511 -2.948; C -1.230 0.365 -2.593; O -1.285 0.681 -1.327; O -2.067 0.709 -3.420; H 1.608 0.327 -2.027; H 1.491 -1.291 -1.779; H -0.402 -1.545 -3.041; H 0.391 -0.206 -3.913; O 0.023 -1.512 0.553; O -1.520 0.685 1.241; O 1.239 0.842 0.594; H -1.904 1.547 1.005; H -1.307 0.727 2.189", "forms_compared_with_outer_waters": {"about": "Each is from its own search, and as DFT left it. Their free energies are by ωB97M-V and the learned potential's vibrations, and are unsure by about 10 kJ/mol. ", "forms": [{"form": "[VO₂(C₂H₄NO₂)(H₂O)]", "spin": "singlet", "shape": "trigonal bipyramidal", "donors": {"amine N of C₂H₄NO₂": 1, "carboxyl O of C₂H₄NO₂": 1, "O": 2, "H₂O": 1}, "free_energy_kJ_per_mol": 0}, {"form": "[VO₂(C₂H₅NO₂)(OH)]", "spin": "singlet", "shape": "tetrahedral", "donors": {"carboxyl O of C₂H₅NO₂": 1, "O": 2, "OH": 1}, "the_ligands'_movable_protons_are_on": {"amine N": 1}, "free_energy_kJ_per_mol": 9}, {"form": "[VO₂(C₂H₄NO₂)(H₂O)₂]", "spin": "singlet", "shape": "octahedral", "donors": {"amine N of C₂H₄NO₂": 1, "carboxyl O of C₂H₄NO₂": 1, "O": 2, "H₂O": 2}, "free_energy_kJ_per_mol": 15}]}, "its_clusters_with_outer_waters": [{"hydrogen_bonds_given_to_the_outer_waters": 3, "hydrogen_bonds_taken_from_them": 5, "ωB97M-V_charge_on_them_e": 0.06, "B3LYP-D4_bonds_to_the_centre_Å": {"carboxyl O of C₂H₄NO₂": [2.007], "amine N of C₂H₄NO₂": [2.113], "O": [1.602, 1.631], "H₂O": [1.988]}, "ωB97M-V_chemical_potential_less_that_with_no_outer_waters_kJ_per_mol": -12.7}], "the_first_cluster's_B3LYP-D4_atoms_Å": "V 0.000 0.000 0.000; N -0.060 -1.510 -1.476; C -0.401 -0.960 -2.795; C -1.342 0.207 -2.564; O -1.361 0.628 -1.334; O -2.017 0.711 -3.462; H 0.811 -2.045 -1.499; H -0.815 -2.142 -1.168; H -0.867 -1.705 -3.454; H 0.506 -0.576 -3.287; O 0.056 -1.103 1.200; O -0.869 1.433 1.071; O 1.471 0.562 -0.297; H -1.418 2.149 0.616; H -1.354 1.145 1.915; O -2.260 3.363 -0.016; H -2.751 3.146 -0.854; H -2.932 3.693 0.600; O -4.102 -0.681 2.305; H -5.023 -0.782 2.586; H -4.125 -0.440 1.343; O -2.124 -2.673 1.993; H -2.836 -2.037 2.220; H -1.343 -2.109 1.802; O -5.870 1.343 -1.632; H -6.365 0.933 -2.359; H -6.542 1.765 -1.073; O -3.553 2.799 -2.348; H -4.399 2.356 -2.127; H -3.016 2.095 -2.776; O -1.544 3.167 4.491; H -0.652 3.035 4.088; H -1.888 3.975 4.081; O 0.477 -0.262 3.897; H -0.475 -0.021 3.855; H 0.621 -0.661 3.017; O -2.752 -2.689 -0.716; H -3.244 -1.840 -0.728; H -2.536 -2.824 0.237; O -2.035 0.749 3.280; H -2.910 0.338 3.083; H -2.159 1.600 3.758; O -3.907 -0.143 -0.345; H -3.086 0.326 -0.590; H -4.634 0.338 -0.800; O -2.103 -4.168 -2.944; H -2.363 -3.671 -2.134; H -2.648 -4.968 -2.927; O 0.875 2.469 3.254; H 0.498 2.399 2.358; H 0.882 1.531 3.553"}], "notes_on_the_results": {"doubts": ["[VO(OH)₃]: CCSD's T1 diagnostic is large, at 0.032, so CCSD(T) is less sure than usual."]}, "run_times": ["a search by a learned potential (OrbMol-v2, with a cheap continuum), with single points by B3LYP-D4 in C-PCM water in PySCF, 4 runs (3 to 14 atoms): 18 to 107 s each on 8 vCPUs (AMD EPYC, Intel Xeon).", "relaxation of the likeliest forms by B3LYP-D4 in C-PCM water, in PySCF, 4 runs (3 to 11 atoms): 17 to 209 s each on 4 vCPUs (AMD EPYC).", "a search by a learned potential (OrbMol-v2, with a cheap continuum), with single points and forces by B3LYP-D4 in C-PCM water in PySCF, 2 runs (17 to 24 atoms): 186 to 887 s each on 8 vCPUs (AMD EPYC, Intel Xeon).", "vibrations by B3LYP-D4 in C-PCM water, in PySCF, 4 runs (3 to 11 atoms): 5 to 234 s each on 4 vCPUs (AMD EPYC, Intel Xeon).", "def2-TZVPD single points in PySCF, in four functionals in SMD water, and in ωB97M-V also in C-PCM and a vacuum, 10 runs (3 to 18 atoms): 11 to 533 s each on 4 vCPUs (AMD EPYC, Intel Xeon).", "a search for forms with more bound waters by a learned potential (OrbMol-v2, with a cheap continuum), with single points by B3LYP-D4 in C-PCM water in PySCF, 2 runs (17 to 21 atoms): 71 to 79 s each on 8 vCPUs (AMD EPYC).", "a search of outer waters by a learned potential (OrbMol-v2, with a cheap continuum), 10 runs (44 to 54 atoms): 428 to 1,175 s each on 32 vCPUs (AMD EPYC, Intel Xeon).", "relaxation with outer waters by B3LYP-D4 in C-PCM water, in PySCF, 17 runs (44 to 54 atoms): 357 to 1,249 s each on 16 vCPUs (AMD EPYC, Intel Xeon).", "a search of outer waters by a learned potential (OrbMol-v2, with a cheap continuum), with a closed-shell stand-in for the centre, 7 runs (44 to 54 atoms): 882 to 1,892 s each on 32 vCPUs (AMD EPYC).", "def2-TZVPD single points in PySCF, in three functionals in SMD water, 9 runs (44 to 51 atoms): 569 to 1,493 s each on 16 vCPUs (AMD EPYC, Intel Xeon).", "vibrations with outer waters by B3LYP-D4 in C-PCM water, in PySCF, 7 runs (44 to 51 atoms): 1,390 to 2,196 s each on 32 vCPUs (AMD EPYC, Intel Xeon).", "relaxation of the likeliest forms by B3LYP-D4 in C-PCM water, in PySCF (21 atoms): 725 s on 8 vCPUs (AMD EPYC).", "vibrations by B3LYP-D4 in C-PCM water, in PySCF, 3 runs (15 to 18 atoms): 169 to 412 s each on 16 vCPUs (AMD EPYC).", "def2-TZVPD single points in PySCF, in three functionals in SMD water (54 atoms): 776 s on 32 vCPUs (Intel Xeon)."]}